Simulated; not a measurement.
{"material": "amorphous SiO₂/largely crystalline HfO₂ with an oxide layer of Y, at 10.9×10¹⁴ cations/cm²", "family": "thinner and thicker dipole layers between amorphous silica and largely crystalline hafnia", "design": {"dopant": "Y", "codopant": null, "share": 50, "cations": 12}, "added_cations_1e14_per_cm2": {"Y": 10.88}, "method": "Learned potentials made this structure. NEP89 quenched the two films, and PET-MAD relaxed them, and then, with every mass set to 25 u, melted the middle of the stack at 5000 K, held it at 3200 K for 4.5 ps, cooled it to 1400 K in 9 ps and then to 100 K, and relaxed it. r²SCAN at 500 eV (PAW, Γ point, dipole correction) then relaxed it for up to 12 steps, towards 0.12 eV/Å. Atoms tagged 0 stayed where the potentials put them, and those tagged 2 moved as one body. The undoped stacks' and crystalline oxides' values were calculated beforehand in the DFT code, with the same PAW files. A threshold shift is the vacuum step of a blank, which is the same stack with a layer of HfO₂, less this stack's. The blank's layer has as many cations as this one. What HSE06 adds to the blank is taken from a blank with eight. No cell was tested for whether bonds still join the silica to the hafnia.", "check_against_measurements": "At this dose the method failed its check. With La, Al and Y, mean shifts from the blank were 0.37 V off, where predicting no shift gives 0.29, though the three came out in the measured order. From the stack with no layer, which wasn't the check's zero, they were 0.20 V off. The measured values were interpolated or scaled from other doses, and the other elements and quantities are unchecked at this one. Measured with Y alone, in other stacks: −0.14 V for 0.1 nm of its oxide, and −0.22 V for 0.7 nm (Zheng et al., IEEE Transactions on Electron Devices, 2022).", "limits": "There is no silicon channel, gate metal or fixed charge, and the layer was put at the interface by hand. The potentials have no explicit long-range electrostatics. PET-MAD's energies favour large dipoles more than r²SCAN's do, so it probably exaggerates differences between layers. The slab's free faces can set its gap. The melt's height is fixed by an assumed volume for each oxide, which the added thickness mostly repeats.", "note": "This is one small glass. Its step scatters from glass to glass by 0.6 to 1.2 V, depending on the layer, so only the mean of many is a prediction. A state's shares are as the DFT code divides it among the atoms, and another division would give other shares.", "zero_of_the_shifts": "The blank only adds HfO₂ to HfO₂, which should shift nothing, yet its vacuum step lies 0.41 ± 0.05 V from that of the stack with no layer, for an unknown cause. So the zero of these shifts is unsure by about that much, and those from the blank were mostly more negative than the measured ones.", "threshold_shift_of_all_cells_V": {"mean": -0.667, "standard_error": 0.079, "cells": 128, "mean_from_the_stack_with_no_layer": -0.257}, "r2SCAN": {"vacuum_step_hafnia_less_silica_eV": -0.582, "slab_gap_eV": 4.261, "highest_filled_state_shares": {"Si": 0.0, "O": 0.92, "Hf": 0.04, "Y": 0.03}, "lowest_empty_state_shares": {"Si": 0.08, "O": 0.66, "Hf": 0.1, "Y": 0.16}, "threshold_shift_V": -1.082, "largest_force_left_eV_per_angstrom": 0.2, "dopants": {"Y": {"effective_coordination_number": 5.07, "oxygen_bond_angstrom": 2.249, "share_of_its_oxygens_on_Si": 0.36, "share_of_its_oxygens_on_Hf": 0.62}}, "Si_O_Si_bridges": 41, "oxygens_on_one_Si": 14, "O_O_bonds": 0}, "structure_from_the_learned_potentials": {"cell_angstrom": [10.5, 10.5, 31.0], "elements": "Si O O Si O O O O O O O O O O Si O O O O Si O Si O Si O O O Si O O Si O Si Si O O O O O Si O O Si Si Si Si Si O O O O O O Si Si O O O Si Si Si Si O O O O O O Si Si O O O O O Hf O O Hf Hf O O O Hf Hf O Hf O Hf O O Hf O O O O O O O O O O Hf Hf O Hf O Hf Hf Hf O O Hf O O O O O O O O Hf O O O O O O Hf O O Hf O Hf Hf O Hf O Hf Hf Hf O O O Y O O O Y O Y O O O O Y O Y Y O O O O Y O Y Y Y O O O Y Y O", "tags": "011000001100101101111111010100100110011011101011111001101100001100000110122221121212221222111222221221211121111121112211121121211222111122212122111111111111111111111111111111", "positions_angstrom": [[5.218, 5.362, 8.157], [1.594, 6.238, 11.791], [8.696, 3.653, 9.452], [4.324, 3.213, 6.268], [1.137, 1.319, 6.083], [6.629, 0.207, 6.286], [0.399, 10.289, 8.238], [4.559, 6.758, 7.598], [3.412, 3.497, 10.112], [2.33, 8.565, 15.41], [2.836, 3.386, 5.626], [2.194, 7.564, 6.814], [0.949, 8.164, 10.026], [7.838, 1.337, 8.403], [1.914, 3.261, 9.511], [9.715, 6.15, 10.261], [4.456, 1.588, 6.396], [9.113, 9.202, 10.056], [3.62, 0.18, 10.726], [8.64, 2.646, 12.349], [5.32, 5.292, 9.753], [4.408, 9.816, 9.605], [1.897, 1.007, 12.747], [4.997, 3.796, 10.431], [0.028, 6.51, 5.665], [7.788, 2.33, 13.689], [10.154, 7.907, 7.819], [0.386, 7.016, 11.035], [5.563, 3.87, 5.392], [4.366, 4.037, 7.69], [1.11, 2.245, 12.078], [4.326, 9.26, 6.445], [7.028, 4.199, 6.093], [9.793, 4.844, 9.258], [10.039, 7.87, 12.187], [3.38, 8.829, 8.81], [7.637, 2.713, 6.302], [5.528, 8.914, 10.383], [2.674, 9.203, 12.77], [1.472, 2.885, 6.362], [3.023, 5.494, 13.926], [5.662, 8.916, 13.086], [5.912, 8.1, 11.723], [0.607, 7.782, 6.495], [1.669, 5.198, 13.079], [0.201, 0.11, 6.616], [8.756, 8.768, 11.608], [5.445, 3.867, 11.956], [10.111, 2.001, 12.578], [1.671, 3.669, 12.588], [4.407, 7.093, 15.804], [1.792, 2.91, 7.954], [9.182, 0.542, 6.305], [3.496, 8.262, 16.547], [7.627, 2.412, 9.61], [9.522, 5.233, 7.715], [6.053, 2.833, 9.606], [1.262, 2.124, 10.473], [10.381, 8.952, 9.051], [7.81, 1.194, 6.801], [5.103, 0.162, 6.838], [3.623, 8.076, 7.384], [0.852, 4.492, 9.593], [7.924, 1.814, 11.103], [5.194, 0.178, 8.446], [0.514, 9.245, 5.781], [6.644, 5.122, 7.388], [0.252, 3.848, 5.889], [9.777, 5.136, 6.128], [3.274, 0.162, 12.35], [0.384, 5.57, 13.964], [8.309, 4.967, 5.406], [0.301, 2.025, 21.797], [5.448, 8.517, 23.784], [5.449, 5.798, 23.599], [1.951, 7.052, 25.181], [1.95, 5.799, 23.599], [3.172, 1.656, 17.202], [8.789, 5.84, 21.497], [5.446, 1.797, 25.173], [7.215, 9.858, 21.979], [3.696, 0.504, 25.537], [4.041, 6.663, 20.805], [7.197, 9.635, 24.07], [0.198, 4.39, 24.087], [1.945, 3.272, 23.791], [5.367, 0.564, 21.432], [7.195, 2.944, 25.607], [8.945, 1.797, 25.175], [8.948, 3.275, 23.794], [8.793, 10.033, 19.918], [5.464, 5.274, 21.251], [9.106, 2.198, 19.918], [7.197, 8.199, 25.603], [1.941, 0.549, 23.586], [8.952, 5.803, 23.605], [8.945, 0.55, 23.586], [1.95, 8.519, 23.783], [6.712, 0.436, 15.622], [0.196, 2.944, 25.608], [5.446, 0.546, 23.585], [8.12, 1.639, 17.537], [3.698, 4.387, 24.08], [1.932, 0.756, 21.403], [9.04, 7.762, 21.115], [7.316, 8.628, 20.18], [3.7, 8.201, 25.602], [2.195, 5.834, 21.459], [9.393, 6.375, 14.927], [0.156, 3.4, 20.35], [6.936, 6.588, 20.388], [5.52, 4.017, 19.764], [5.449, 7.051, 25.182], [6.943, 1.738, 21.011], [4.316, 9.604, 16.902], [3.677, 4.476, 21.99], [7.195, 0.502, 25.542], [3.701, 5.756, 25.554], [8.447, 9.918, 12.638], [10.468, 9.498, 18.077], [3.578, 9.851, 21.945], [3.699, 9.635, 24.066], [7.256, 4.616, 22.034], [0.197, 4.876, 21.912], [7.199, 5.756, 25.56], [5.501, 9.572, 20.036], [8.949, 8.522, 23.792], [0.168, 9.963, 21.832], [8.888, 0.817, 21.442], [5.448, 3.271, 23.788], [0.206, 5.756, 25.563], [1.945, 1.797, 25.174], [7.622, 5.534, 14.549], [7.261, 2.739, 19.076], [5.015, 1.031, 16.737], [3.03, 4.598, 17.316], [0.2, 9.637, 24.068], [0.193, 0.502, 25.543], [8.951, 7.054, 25.188], [0.06, 8.732, 19.961], [7.198, 4.389, 24.085], [1.856, 10.066, 19.752], [3.696, 2.945, 25.603], [0.203, 8.2, 25.601], [8.359, 6.116, 18.255], [8.688, 4.21, 12.074], [1.444, 2.179, 19.37], [2.839, 7.69, 17.929], [4.263, 4.794, 15.717], [7.372, 4.221, 17.638], [3.804, 7.641, 13.682], [9.905, 5.665, 16.661], [5.558, 1.683, 18.5], [7.504, 7.65, 11.58], [5.41, 2.911, 15.821], [6.58, 0.422, 13.463], [5.138, 6.732, 12.076], [7.582, 2.911, 15.853], [1.372, 6.01, 17.9], [3.732, 1.694, 20.905], [10.301, 6.975, 18.958], [9.492, 8.334, 15.182], [9.062, 4.711, 19.847], [3.508, 8.58, 19.981], [1.615, 7.606, 20.814], [3.567, 3.046, 18.995], [0.615, 9.624, 14.319], [6.935, 5.335, 12.457], [1.754, 4.776, 19.776], [7.666, 8.272, 18.208], [0.069, 0.441, 15.832], [8.679, 9.96, 16.941], [1.294, 0.66, 17.728], [4.474, 0.802, 13.17]]}, "structure_after_r2SCAN": {"cell_angstrom": [10.5, 10.5, 31.0], "elements": "Si O O Si O O O O O O O O O O Si O O O O Si O Si O Si O O O Si O O Si O Si Si O O O O O Si O O Si Si Si Si Si O O O O O O Si Si O O O Si Si Si Si O O O O O O Si Si O O O O O Hf O O Hf Hf O O O Hf Hf O Hf O Hf O O Hf O O O O O O O O O O Hf Hf O Hf O Hf Hf Hf O O Hf O O O O O O O O Hf O O O O O O Hf O O Hf O Hf Hf O Hf O Hf Hf Hf O O O Y O O O Y O Y O O O O Y O Y Y O O O O Y O Y Y Y O O O Y Y O", "tags": "011000001100101101111111010100100110011011101011111001101100001100000110122221121212221222111222221221211121111121112211121121211222111122212122111111111111111111111111111111", "positions_angstrom": [[5.218, 5.362, 8.157], [1.426, 6.204, 11.851], [8.574, 3.705, 9.463], [4.324, 3.213, 6.268], [1.137, 1.319, 6.083], [6.629, 0.207, 6.286], [0.399, 10.289, 8.238], [4.559, 6.758, 7.598], [3.301, 3.482, 10.073], [1.7, 8.747, 14.909], [2.836, 3.386, 5.626], [2.194, 7.564, 6.814], [0.886, 8.126, 10.047], [7.838, 1.337, 8.403], [1.799, 3.256, 9.514], [9.598, 6.139, 10.265], [4.456, 1.588, 6.396], [9.074, 9.223, 10.008], [3.45, 0.444, 10.493], [8.465, 2.66, 12.408], [5.323, 5.213, 9.753], [4.312, 9.923, 9.585], [1.692, 0.909, 12.62], [4.888, 3.678, 10.344], [0.028, 6.51, 5.665], [7.552, 2.27, 13.686], [10.154, 7.907, 7.819], [0.275, 6.996, 11.047], [5.563, 3.87, 5.392], [4.366, 4.037, 7.69], [0.943, 2.238, 12.088], [4.326, 9.26, 6.445], [7.028, 4.199, 6.093], [9.717, 4.848, 9.26], [9.856, 7.841, 12.146], [3.38, 8.829, 8.81], [7.637, 2.713, 6.302], [5.415, 9.177, 10.517], [2.763, 9.133, 12.212], [1.472, 2.885, 6.362], [2.934, 5.545, 13.902], [5.584, 8.851, 13.198], [5.751, 8.199, 11.748], [0.607, 7.782, 6.495], [1.56, 5.158, 13.152], [0.201, 0.11, 6.616], [8.615, 8.78, 11.525], [5.322, 3.739, 11.864], [9.949, 2.021, 12.634], [1.56, 3.63, 12.62], [3.851, 7.562, 15.74], [1.792, 2.91, 7.954], [9.182, 0.542, 6.305], [2.662, 8.591, 16.229], [7.563, 2.407, 9.596], [9.522, 5.233, 7.715], [5.972, 2.759, 9.514], [1.057, 2.178, 10.467], [10.381, 8.952, 9.051], [7.81, 1.194, 6.801], [5.103, 0.162, 6.838], [3.623, 8.076, 7.384], [0.78, 4.519, 9.569], [7.844, 1.857, 11.094], [5.194, 0.178, 8.446], [0.514, 9.245, 5.781], [6.644, 5.122, 7.388], [0.252, 3.848, 5.889], [9.777, 5.136, 6.128], [3.101, 0.188, 12.107], [0.286, 5.485, 14.071], [8.309, 4.967, 5.406], [-0.559, 2.361, 21.37], [4.571, 8.853, 23.294], [4.573, 6.134, 23.109], [1.075, 7.389, 24.691], [1.074, 6.135, 23.109], [2.443, 2.133, 16.836], [7.923, 6.144, 20.957], [4.569, 2.133, 24.683], [6.362, 10.199, 21.488], [2.82, 0.84, 25.047], [3.147, 6.956, 20.319], [6.32, 9.971, 23.58], [-0.678, 4.726, 23.597], [1.069, 3.608, 23.301], [4.51, 0.904, 20.947], [6.318, 3.281, 25.117], [8.068, 2.133, 24.685], [8.071, 3.612, 23.304], [7.91, 10.368, 19.382], [4.587, 5.646, 20.846], [8.24, 2.46, 19.503], [6.32, 8.535, 25.113], [1.065, 0.885, 23.096], [8.075, 6.14, 23.115], [8.068, 0.886, 23.096], [1.073, 8.855, 23.293], [5.98, 0.409, 15.643], [-0.681, 3.28, 25.118], [4.57, 0.882, 23.095], [7.311, 2.326, 17.187], [2.821, 4.723, 23.59], [1.079, 1.082, 20.925], [8.16, 8.09, 20.676], [6.438, 8.93, 19.738], [2.823, 8.537, 25.112], [1.306, 6.113, 20.977], [8.993, 6.242, 14.508], [-0.723, 3.639, 19.872], [6.05, 6.928, 19.945], [4.668, 4.378, 19.38], [4.572, 7.387, 24.692], [6.093, 2.112, 20.593], [3.093, 10.079, 16.751], [2.799, 4.789, 21.509], [6.318, 0.839, 25.052], [2.825, 6.092, 25.064], [8.37, 9.932, 12.591], [9.732, 9.691, 17.711], [2.742, 10.172, 21.467], [2.822, 9.972, 23.576], [6.401, 4.949, 21.552], [-0.714, 5.179, 21.381], [6.322, 6.092, 25.07], [4.651, 9.902, 19.562], [8.072, 8.858, 23.302], [-0.723, 10.284, 21.339], [8.025, 1.108, 20.983], [4.572, 3.608, 23.298], [-0.671, 6.093, 25.073], [1.068, 2.133, 24.684], [7.104, 5.565, 14.211], [6.414, 3.256, 18.783], [4.286, 1.406, 16.429], [2.452, 5.015, 17.126], [-0.677, 9.974, 23.578], [-0.683, 0.839, 25.053], [8.074, 7.39, 24.698], [-0.765, 8.958, 19.551], [6.321, 4.726, 23.595], [1.051, 10.319, 19.345], [2.819, 3.281, 25.113], [-0.674, 8.536, 25.111], [7.528, 6.508, 17.701], [8.52, 4.247, 12.206], [0.606, 2.357, 18.995], [1.887, 7.952, 17.52], [4.083, 5.196, 15.916], [6.125, 4.878, 17.088], [3.506, 7.7, 13.518], [9.086, 5.541, 16.319], [4.772, 2.06, 18.191], [7.332, 7.731, 11.468], [4.805, 3.096, 15.421], [6.274, 0.407, 13.542], [4.925, 6.834, 11.9], [6.941, 3.522, 15.479], [0.574, 6.175, 17.435], [2.877, 2.035, 20.53], [9.456, 7.117, 18.607], [9.062, 8.106, 14.906], [7.991, 4.91, 19.298], [2.678, 8.879, 19.52], [0.774, 7.91, 20.411], [2.703, 3.384, 18.672], [-0.229, 9.74, 14.131], [6.642, 5.367, 12.082], [0.881, 4.997, 19.323], [6.854, 8.608, 17.804], [-0.726, 0.61, 15.606], [7.864, 10.566, 17.002], [0.791, 0.747, 17.287], [4.271, 0.804, 12.994]]}, "run_times": ["melt and quench of 2 cells with the learned potential PET-MAD, 64 runs (174 atoms): 2,222 to 5,512 s each on 4 vCPUs (AMD EPYC, Intel Xeon).", "r²SCAN relaxation, 128 runs (174 atoms): 111 to 937 s each on 16 vCPUs (AMD EPYC, Intel Xeon).", "HSE06 single point, 4 runs (174 atoms): 446 to 554 s each on 16 vCPUs (AMD EPYC)."]}